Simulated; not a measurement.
{"formula": "LiMnTiO4", "space_group": "C2/c", "property": "refractive index and optical absorption", "method": {"name": "r²SCAN+U by independent particles, moved to HSE06's gap, without excitons, local fields, phonons or spin–orbit coupling", "program": "dft", "known_error": "We have no test on magnets, and in our tests on 54 other crystals with direct gaps over 1.2 eV, it missed the refractive index measured below the gap by 3% on average."}, "notes": ["In a magnet one shift for all transitions is crude, and those within an ion's own shell, which colour many such crystals, are missing.", "The onsets share the error of HSE06's gap. In our tests on 44 magnetic insulators of 3d metals, HSE06 missed the measured gap, mostly an edge of absorption, by 0.7 eV on average, and was usually too wide.", "Coordinates of k are in the reciprocal axes of the conventional cell.", "The remaining notes are on the crystal's structure and ground state.", "In our tests on oxides, the gap in r²SCAN with a U missed measured ones by 0.5 eV on average, and was about as often too wide as too narrow.", "r²SCAN+U can choose the wrong magnetic order, or give one to a crystal that really has none.", "With a U, an order of the d orbitals can distort a crystal far more than it really does."], "caution": "The crystal's structure or ground state is in some doubt; see the notes after the results.", "structure": {"cell": {"a": 8.198, "b": 8.232, "c": 5.969, "beta": 132.54}, "sites": [["Li", "4e", 0, 0.3744, 0.25], ["Mn", "4c", 0.25, 0.25, 0], ["Ti", "4a", 0, 0, 0], ["O", "8f", 0.0186, 0.2338, 0.002], ["O", "8f", 0.2189, 0.0113, 0.9567]], "relaxed_in": "r²SCAN+U (U = 1.7 eV on Mn and 1.4 eV on Ti)", "starting_structure": "a calculated one from the Materials Project"}, "values": {"refractive_index_at_long_wavelengths": 2.12, "electronic_permittivity": 4.48, "refractive_index_at_589_nm": 2.21, "refractive_index_at_589_nm_by_polarisation": {"nearly perpendicular to the ab plane": 2.05, "at 6° from a": 2.25, "along b": 2.31}, "birefringence_at_long_wavelengths": 0.222, "birefringence_at_589_nm": 0.258, "abbe_number": 13, "onset_of_direct_absorption_at_1_per_μm_eV": 2.88, "onset_above_band_gap_eV": 0.2, "onset_of_direct_absorption_at_10_per_μm_eV": 3.45, "direct_absorption_at_589_nm_per_μm": 0, "efficiency_of_an_ideal_solar_cell_0.5_μm_thick_by_direct_absorption_percent": 5.5}, "ground_state": {"method": "r²SCAN+U", "program": "dft", "energy_above_hull_meV_per_atom": 27, "magnetic_order": "antiferromagnetic"}, "notes_on_the_results": {"notes": ["Every transition is moved up by 1.38 eV, which makes the least direct gap 2.88 eV, as in HSE06. The band gap in HSE06 is 2.68 eV, and without phonons nothing is absorbed between the two.", "The transition across r²SCAN+U's least direct gap, at a point near k = (0.67, 0.28, −0.48), is weak: its Kane energy 2|p|²/m is 0.02 eV, as a mean over polarisations. No transition at that point up to 3.0 eV higher has a mean Kane energy of 1 eV.", "The polarisations' onsets lie close together: their spread, from where one reaches 1 per μm to where all do, is 0.05 eV.", "Up to 10 eV, the mean ε₂, smoothed by 0.1 eV, has peaks of 1.2 at 3.5 eV, 1.4 at 4.2 eV, 4.3 at 5.9 eV and 7.5 at 8.5 eV.", "Sunlight (AM1.5G) offers 4.2 mA/cm² above the band gap of 2.68 eV, of which a film 500 nm thick on a mirror, with no reflection at its front, absorbs 2.5 by direct transitions. With only the radiative loss of a perfect absorber with that gap, a film's efficiency would be 5.5%.", "The remaining notes are on the crystal's structure and ground state.", "The crystal's relaxation began in space group Imma with 14 atoms in the primitive cell, and didn't keep that symmetry.", "Against the structure on which the magnetic orders were first compared, the lowest one's relaxation strains the crystal by up to 4.2% and shifts atoms by up to 0.11 Å."]}, "run_times": {"this_property": ["HSE06 single point with band energies (14 atoms, 48 k-points, bands at 5 k-points, spin-polarised): 51 s on 16 vCPUs (Intel Xeon).", "r²SCAN+U single point with independent-particle optics (14 atoms, 252 k-points, 110 bands, k·p interpolation between the k-points, spin-polarised): 2.6 min on 16 vCPUs (Intel Xeon).", "r²SCAN+U single point with independent-particle optics (14 atoms, 252 k-points, 1 k-point for the optics, 40 empty bands, spin-polarised): 84 s on 16 vCPUs (Intel Xeon).", "Together these used 78 vCPU-minutes."]}}